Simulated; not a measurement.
{"formula": "PtC2N2H8Cl2", "space_group": "P-1", "property": "orbital make-up of the electronic states", "method": {"name": "r²SCAN+rVV10, with Löwdin's projections of the states", "program": "our DFT code", "known_error": "In our tests on 61 crystals, our DFT code and VASP agreed within 0.05 eV on a centre and 1 point on a share nine times in ten, but another choice of orbitals often changes a share by 10 to 60% of itself, and typically moves a centre by 0.1 eV, or by 0.3 for an early metal's d and 0.7 for a metal's p."}, "notes": ["Our DFT code projects the states on free atoms' orbitals, made orthogonal by Löwdin's method, and our own script averages over energy, so counts and shares are approximate.", "A shell's centre is the mean energy of the middle 80% of its filled states, over all its element's atoms, and its marks are the means around their 10% and 90% points. Its count includes its share of the bonds, so a formally empty shell has one too.", "Energies are from the valence-band top, and states are counted down to −12 eV. A shell may have gaps between its marks, so its centre is a mean and needn't be a level. Weight in a distant band can pull a mark far out, and the centre too.", "The shares of the highest filled and the lowest empty state are means over any states that are degenerate with them. Those within 0.3 eV can differ, since a flatter band nearby can outweigh that state.", "The rest of the states lies in shells that aren't named, such as most elements' outer s, or in no orbital, as between the atoms. Most metals' empty p shells aren't projected on, so their neighbours' counts and shares take in part of that weight.", "These states are calculated without spin–orbit coupling, which would split Pt 5d.", "The remaining notes are on the crystal's structure and ground state.", "In a crystal of molecules, the gap in r²SCAN+rVV10 was typically 35 to 45% narrower than by G₀W₀ in our tests."], "caution": "Some of these results are doubtful; see the notes after them.", "values": {"filled_shells": {"N 2p": {"electrons_per_atom": 3.9, "centre_eV": -7.73, "lower_mark_eV": -10.0, "upper_mark_eV": -4.0}, "H 1s": {"electrons_per_atom": 0.5, "centre_eV": -7.34, "lower_mark_eV": -10.6, "upper_mark_eV": -4.3}, "Pt 5d": {"electrons_per_atom": 8.6, "centre_eV": -2.52, "lower_mark_eV": -6.1, "upper_mark_eV": -1.1}, "C 2p": {"electrons_per_atom": 2.8, "centre_eV": -6.78, "lower_mark_eV": -9.8, "upper_mark_eV": -4.3}, "Cl 3p": {"electrons_per_atom": 5.5, "centre_eV": -3.57, "lower_mark_eV": -5.3, "upper_mark_eV": -1.6}}, "shares_within_0.3_eV_of_the_valence_band_top_percent": {"Pt 5d": 80, "N 2p": 4, "Cl 3p": 4, "the rest": 11}, "shares_within_0.3_eV_of_the_conduction_band_bottom_percent": {"Pt 5d": 48, "Cl 3p": 18, "N 2p": 18, "H 1s": 2, "C 2p": 1, "the rest": 12}, "shares_of_the_highest_filled_state_percent": {"Pt 5d": 81, "N 2p": 4, "Cl 3p": 4, "the rest": 11}, "shares_of_the_lowest_empty_state_percent": {"Pt 5d": 46, "N 2p": 17, "Cl 3p": 16, "H 1s": 3, "C 2p": 2, "the rest": 16}}, "structure": {"cell": {"a": 6.488, "b": 6.724, "c": 7.981, "alpha": 83.32, "beta": 68.45, "gamma": 67.8}, "sites": [["N", "2i", 0.2236, 0.207, 0.1376], ["N", "2i", 0.2539, 0.6915, 0.763], ["H", "2i", 0.024, 0.4593, 0.3291], ["H", "2i", 0.099, 0.9457, 0.6199], ["H", "2i", 0.1723, 0.2145, 0.417], ["H", "2i", 0.2722, 0.7038, 0.4895], ["H", "2i", 0.3201, 0.0466, 0.1388], ["H", "2i", 0.3397, 0.2859, 0.0816], ["H", "2i", 0.3451, 0.5291, 0.7482], ["H", "2i", 0.3684, 0.7663, 0.7531], ["Pt", "2i", 0.0109, 0.2462, 0.9911], ["C", "2i", 0.0726, 0.2856, 0.3266], ["C", "2i", 0.1454, 0.772, 0.6216], ["Cl", "2i", 0.2593, 0.7054, 0.1512], ["Cl", "2i", 0.3349, 0.1648, 0.7207]], "relaxed_in": "r²SCAN+rVV10", "starting_structure": "a measured one from the Crystallography Open Database"}, "ground_state": {"method": "r²SCAN+rVV10", "program": "our DFT code", "energy_above_hull_meV_per_atom": 158, "magnetic_order": "none"}, "notes_on_the_results": {"notes": ["What a shell has below the lowest energy that is counted, as in the 2s bands of N, O and F, is left out, so its count can be short. That limit may run through a band here, so the marks and centres of N 2p and H 1s may depend on it.", "The remaining notes are on the crystal's structure and ground state.", "Its volume ends 5% smaller than in the measured structure from which it began. The calculation leaves out thermal and zero-point expansion."]}, "run_times": {"this_property": ["Our DFT code, r²SCAN+rVV10 single point with density of states (30 atoms, 80 k-points, 720-point k-mesh for the density of states): 80 s on 16 vCPUs (Intel Xeon)."]}}